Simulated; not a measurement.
{"material": "amorphous Ta₀.₉Nb₀.₁O₂.₅ on 4H-SiC", "family": "amorphous insulators on GaN and silicon carbide", "design": {"channel": "4H-SiC", "host": "Ta", "guest": "Nb", "share": 0.1, "nitrogen": 0}, "what": "one periodic stack of amorphous Ta₀.₉Nb₀.₁O₂.₅ and 4H-SiC(0001), with two interfaces", "formula": "Nb3Ta23C120H24O77Si120", "method": "Quenched from the melt with the learned potential PET-MAD, and partly relaxed in r²SCAN with the channel's inner planes held. The barriers use this stack's line-up, HSE06 edges for the channel, and dielectric-dependent PBE0 edges for the vibrating glass. The channel is two mirrored halves, whose backs are capped with hydrogen and face each other across a gap.", "check_against_measurements": {"summary": "Barriers for holes were compared with 18 photoemission values from three groups, mostly of simple oxides on GaN. A change of insulator within one group's values was 0.63 eV off, against 1.03 eV for predicting no change, but among the metal oxides alone it was hardly better than predicting no change. Barriers for electrons failed the same check (1.6 eV off, no better than no change), and oxynitrides, the interface's own dipole and the other properties are unchecked.", "properties": {"barrier for holes": {"bar": "missed, with an error in a change of 0.63 eV, where 0.5 was allowed and predicting no change gives 1.03", "least_change_taken_as_resolved": "0.65 eV"}}, "failed": {"barrier for electrons": "an error in a change of 1.63 eV, against a bar of 0.50 and 1.60 for predicting no change"}}, "known_limit": "Against 12 measured cases on GaN and SiC, ten of this method's conduction edges were within about 0.8 eV, as often high as low. MgO's was about 3 eV too low, and that of an oxide of Al and Ti 1.5 eV too high. So a change in the barrier for electrons between insulators was no better than predicting none.", "caveats": ["By our own rule, a cell is partly crystallised if its cations' strongest Bragg peak is over half a perfect crystal's. Glassy ones have 0.15 to 0.4 of it, and some lie between.", "The hybrid's gaps of these glasses can miss those of real films by about 2 eV either way. Silica's is 9.9 eV against a measured 8.9 (Afanas'ev and Stesmans, 2000), and MgO's barriers on GaN are 2.3 eV for holes and 0.1 for electrons, against a measured 1.2 and 2.8 (Supardan and colleagues, 2019)."], "quench_ps": 13.8, "partly_crystallised": false, "strongest_bragg_peak_of_the_cations": 0.231, "barriers_ev": {"electrons": -0.186, "holes": 2.499}, "r2scan_gap_at_one_k_point_ev": 1.926, "largest_force_left_ev_angstrom": 0.085, "structure_from_learned_potential": {"lattice_angstrom": [[9.228, 5.328, 0.0], [-9.228, 5.328, 0.0], [0.0, 0.0, 44.546]], "sites_fractional": [["Si", 0.0003, 0.5039, 0.6146], ["Si", 0.1684, 0.8411, 0.6161], ["Si", 0.0012, 0.0085, 0.6174], ["Si", 0.1683, 0.3361, 0.6143], ["Si", 0.3352, 0.6708, 0.6156], ["Si", 0.3337, 0.1663, 0.616], ["Si", 0.5038, 0.5034, 0.615], ["Si", 0.6624, 0.8373, 0.6164], ["Si", 0.4982, 0.0003, 0.6157], ["Si", 0.6686, 0.3365, 0.6146], ["Si", 0.8363, 0.672, 0.6127], ["Si", 0.8331, 0.1708, 0.6146], ["C", 0.1673, 0.6712, 0.6021], ["C", 0.3348, 0.0026, 0.6006], ["C", 0.168, 0.1688, 0.6013], ["C", 0.3356, 0.5032, 0.6017], ["C", 0.4994, 0.8361, 0.6004], ["C", 0.5003, 0.3347, 0.6015], ["C", 0.6675, 0.6722, 0.601], ["C", 0.8329, 0.0026, 0.6024], ["C", 0.6657, 0.1681, 0.6012], ["C", 0.8343, 0.5031, 0.5999], ["C", 0.0021, 0.8415, 0.6017], ["C", 0.0011, 0.3366, 0.6006], ["Si", 0.167, 0.6679, 0.5592], ["Si", 0.3337, 0.0003, 0.5588], ["Si", 0.1667, 0.1664, 0.559], ["Si", 0.3339, 0.5006, 0.559], ["Si", 0.4998, 0.8339, 0.5587], ["Si", 0.4998, 0.3332, 0.559], ["Si", 0.6664, 0.6679, 0.5587], ["Si", 0.8332, 0.0001, 0.5593], ["Si", 0.666, 0.1664, 0.5588], ["Si", 0.8334, 0.5002, 0.5582], ["Si", 0.0009, 0.8357, 0.559], ["Si", 0.0, 0.3338, 0.5585], ["C", 0.1667, 0.5, 0.5447], ["C", 0.3333, 0.8333, 0.5447], ["C", 0.1667, 1.0, 0.5447], ["C", 0.3333, 0.3333, 0.5447], ["C", 0.5, 0.6667, 0.5447], ["C", 0.5, 0.1667, 0.5447], ["C", 0.6667, 0.5, 0.5447], ["C", 0.8333, 0.8333, 0.5447], ["C", 0.6667, 1.0, 0.5447], ["C", 0.8333, 0.3333, 0.5447], ["C", 0.0, 0.6667, 0.5447], ["C", 0.0, 0.1667, 0.5447], ["Si", 0.1667, 0.5, 0.5021], ["Si", 0.3333, 0.8333, 0.5021], ["Si", 0.1667, 1.0, 0.5021], ["Si", 0.3333, 0.3333, 0.5021], ["Si", 0.5, 0.6667, 0.5021], ["Si", 0.5, 0.1667, 0.5021], ["Si", 0.6667, 0.5, 0.5021], ["Si", 0.8333, 0.8333, 0.5021], ["Si", 0.6667, 1.0, 0.5021], ["Si", 0.8333, 0.3333, 0.5021], ["Si", 0.0, 0.6667, 0.5021], ["Si", 0.0, 0.1667, 0.5021], ["C", 0.1667, 0.6667, 0.488], ["C", 0.3333, 0.0, 0.488], ["C", 0.1667, 0.1667, 0.488], ["C", 0.3333, 0.5, 0.488], ["C", 0.5, 0.8333, 0.488], ["C", 0.5, 0.3333, 0.488], ["C", 0.6667, 0.6667, 0.488], ["C", 0.8333, 0.0, 0.488], ["C", 0.6667, 0.1667, 0.488], ["C", 0.8333, 0.5, 0.488], ["C", 0.0, 0.8333, 0.488], ["C", 0.0, 0.3333, 0.488], ["Si", 0.1667, 0.6667, 0.4456], ["Si", 0.3333, 0.0, 0.4456], ["Si", 0.1667, 0.1667, 0.4456], ["Si", 0.3333, 0.5, 0.4456], ["Si", 0.5, 0.8333, 0.4456], ["Si", 0.5, 0.3333, 0.4456], ["Si", 0.6667, 0.6667, 0.4456], ["Si", 0.8333, 0.0, 0.4456], ["Si", 0.6667, 0.1667, 0.4456], ["Si", 0.8333, 0.5, 0.4456], ["Si", 0.0, 0.8333, 0.4456], ["Si", 0.0, 0.3333, 0.4456], ["C", 1.0, 0.5, 0.4316], ["C", 0.1667, 0.8333, 0.4316], ["C", 0.0, 0.0, 0.4316], ["C", 0.1667, 0.3333, 0.4316], ["C", 0.3333, 0.6667, 0.4316], ["C", 0.3333, 0.1667, 0.4316], ["C", 0.5, 0.5, 0.4316], ["C", 0.6667, 0.8333, 0.4316], ["C", 0.5, 1.0, 0.4316], ["C", 0.6667, 0.3333, 0.4316], ["C", 0.8333, 0.6667, 0.4316], ["C", 0.8333, 0.1667, 0.4316], ["Si", 1.0, 0.5, 0.3891], ["Si", 0.1667, 0.8333, 0.3891], ["Si", 0.0, 0.0, 0.3891], ["Si", 0.1667, 0.3333, 0.3891], ["Si", 0.3333, 0.6667, 0.3891], ["Si", 0.3333, 0.1667, 0.3891], ["Si", 0.5, 0.5, 0.3891], ["Si", 0.6667, 0.8333, 0.3891], ["Si", 0.5, 1.0, 0.3891], ["Si", 0.6667, 0.3333, 0.3891], ["Si", 0.8333, 0.6667, 0.3891], ["Si", 0.8333, 0.1667, 0.3891], ["C", 0.1667, 0.6667, 0.3749], ["C", 0.3333, 0.0, 0.3749], ["C", 0.1667, 0.1667, 0.3749], ["C", 0.3333, 0.5, 0.3749], ["C", 0.5, 0.8333, 0.3749], ["C", 0.5, 0.3333, 0.3749], ["C", 0.6667, 0.6667, 0.3749], ["C", 0.8333, 0.0, 0.3749], ["C", 0.6667, 0.1667, 0.3749], ["C", 0.8333, 0.5, 0.3749], ["C", 0.0, 0.8333, 0.3749], ["C", 0.0, 0.3333, 0.3749], ["H", 0.1667, 0.6667, 0.3509], ["H", 0.3333, 0.0, 0.3509], ["H", 0.1667, 0.1667, 0.3509], ["H", 0.3333, 0.5, 0.3509], ["H", 0.5, 0.8333, 0.3509], ["H", 0.5, 0.3333, 0.3509], ["H", 0.6667, 0.6667, 0.3509], ["H", 0.8333, 0.0, 0.3509], ["H", 0.6667, 0.1667, 0.3509], ["H", 0.8333, 0.5, 0.3509], ["H", 0.0, 0.8333, 0.3509], ["H", 0.0, 0.3333, 0.3509], ["Si", 0.9994, 0.5015, 0.0003], ["Si", 0.1721, 0.8385, 0.9983], ["Si", 0.9951, 0.9962, 0.9982], ["Si", 0.1655, 0.3373, 0.9985], ["Si", 0.3301, 0.6663, 0.9995], ["Si", 0.3359, 0.169, 0.9984], ["Si", 0.4994, 0.499, 0.9997], ["Si", 0.666, 0.8339, 0.0001], ["Si", 0.5007, 0.0028, 0.0006], ["Si", 0.6646, 0.3341, 0.0003], ["Si", 0.8312, 0.6686, 0.9994], ["Si", 0.8344, 0.1677, 0.002], ["C", 0.1661, 0.6697, 0.0139], ["C", 0.3344, 0.0037, 0.0141], ["C", 0.1652, 0.1669, 0.0112], ["C", 0.3334, 0.5008, 0.0135], ["C", 0.4985, 0.8336, 0.0133], ["C", 0.4983, 0.3333, 0.0145], ["C", 0.6644, 0.6664, 0.0141], ["C", 0.8328, 0.9997, 0.0146], ["C", 0.6673, 0.1686, 0.0143], ["C", 0.8321, 0.5015, 0.0133], ["C", 0.0018, 0.8338, 0.0129], ["C", 0.0006, 0.3354, 0.0147], ["Si", 0.1666, 0.6676, 0.0562], ["Si", 0.3332, 0.0007, 0.0563], ["Si", 0.1664, 0.1666, 0.0553], ["Si", 0.3334, 0.5, 0.0561], ["Si", 0.4995, 0.833, 0.0562], ["Si", 0.4993, 0.3331, 0.0565], ["Si", 0.6661, 0.6664, 0.0564], ["Si", 0.8335, 0.9997, 0.0566], ["Si", 0.6665, 0.1671, 0.0567], ["Si", 0.8331, 0.5005, 0.0562], ["Si", 0.0007, 0.8335, 0.0558], ["Si", 0.0006, 0.3339, 0.0567], ["C", 0.1667, 0.5, 0.0705], ["C", 0.3333, 0.8333, 0.0705], ["C", 0.1667, 1.0, 0.0705], ["C", 0.3333, 0.3333, 0.0705], ["C", 0.5, 0.6667, 0.0705], ["C", 0.5, 0.1667, 0.0705], ["C", 0.6667, 0.5, 0.0705], ["C", 0.8333, 0.8333, 0.0705], ["C", 0.6667, 1.0, 0.0705], ["C", 0.8333, 0.3333, 0.0705], ["C", 0.0, 0.6667, 0.0705], ["C", 0.0, 0.1667, 0.0705], ["Si", 0.1667, 0.5, 0.113], ["Si", 0.3333, 0.8333, 0.113], ["Si", 0.1667, 1.0, 0.113], ["Si", 0.3333, 0.3333, 0.113], ["Si", 0.5, 0.6667, 0.113], ["Si", 0.5, 0.1667, 0.113], ["Si", 0.6667, 0.5, 0.113], ["Si", 0.8333, 0.8333, 0.113], ["Si", 0.6667, 1.0, 0.113], ["Si", 0.8333, 0.3333, 0.113], ["Si", 0.0, 0.6667, 0.113], ["Si", 0.0, 0.1667, 0.113], ["C", 0.1667, 0.6667, 0.1272], ["C", 0.3333, 0.0, 0.1272], ["C", 0.1667, 0.1667, 0.1272], ["C", 0.3333, 0.5, 0.1272], ["C", 0.5, 0.8333, 0.1272], ["C", 0.5, 0.3333, 0.1272], ["C", 0.6667, 0.6667, 0.1272], ["C", 0.8333, 0.0, 0.1272], ["C", 0.6667, 0.1667, 0.1272], ["C", 0.8333, 0.5, 0.1272], ["C", 0.0, 0.8333, 0.1272], ["C", 0.0, 0.3333, 0.1272], ["Si", 0.1667, 0.6667, 0.1696], ["Si", 0.3333, 0.0, 0.1696], ["Si", 0.1667, 0.1667, 0.1696], ["Si", 0.3333, 0.5, 0.1696], ["Si", 0.5, 0.8333, 0.1696], ["Si", 0.5, 0.3333, 0.1696], ["Si", 0.6667, 0.6667, 0.1696], ["Si", 0.8333, 0.0, 0.1696], ["Si", 0.6667, 0.1667, 0.1696], ["Si", 0.8333, 0.5, 0.1696], ["Si", 0.0, 0.8333, 0.1696], ["Si", 0.0, 0.3333, 0.1696], ["C", 1.0, 0.5, 0.1836], ["C", 0.1667, 0.8333, 0.1836], ["C", 0.0, 0.0, 0.1836], ["C", 0.1667, 0.3333, 0.1836], ["C", 0.3333, 0.6667, 0.1836], ["C", 0.3333, 0.1667, 0.1836], ["C", 0.5, 0.5, 0.1836], ["C", 0.6667, 0.8333, 0.1836], ["C", 0.5, 1.0, 0.1836], ["C", 0.6667, 0.3333, 0.1836], ["C", 0.8333, 0.6667, 0.1836], ["C", 0.8333, 0.1667, 0.1836], ["Si", 1.0, 0.5, 0.2261], ["Si", 0.1667, 0.8333, 0.2261], ["Si", 0.0, 0.0, 0.2261], ["Si", 0.1667, 0.3333, 0.2261], ["Si", 0.3333, 0.6667, 0.2261], ["Si", 0.3333, 0.1667, 0.2261], ["Si", 0.5, 0.5, 0.2261], ["Si", 0.6667, 0.8333, 0.2261], ["Si", 0.5, 1.0, 0.2261], ["Si", 0.6667, 0.3333, 0.2261], ["Si", 0.8333, 0.6667, 0.2261], ["Si", 0.8333, 0.1667, 0.2261], ["C", 0.1667, 0.6667, 0.2402], ["C", 0.3333, 0.0, 0.2402], ["C", 0.1667, 0.1667, 0.2402], ["C", 0.3333, 0.5, 0.2402], ["C", 0.5, 0.8333, 0.2402], ["C", 0.5, 0.3333, 0.2402], ["C", 0.6667, 0.6667, 0.2402], ["C", 0.8333, 0.0, 0.2402], ["C", 0.6667, 0.1667, 0.2402], ["C", 0.8333, 0.5, 0.2402], ["C", 0.0, 0.8333, 0.2402], ["C", 0.0, 0.3333, 0.2402], ["H", 0.1667, 0.6667, 0.2643], ["H", 0.3333, 0.0, 0.2643], ["H", 0.1667, 0.1667, 0.2643], ["H", 0.3333, 0.5, 0.2643], ["H", 0.5, 0.8333, 0.2643], ["H", 0.5, 0.3333, 0.2643], ["H", 0.6667, 0.6667, 0.2643], ["H", 0.8333, 0.0, 0.2643], ["H", 0.6667, 0.1667, 0.2643], ["H", 0.8333, 0.5, 0.2643], ["H", 0.0, 0.8333, 0.2643], ["H", 0.0, 0.3333, 0.2643], ["O", 0.986, 0.4915, 0.6512], ["O", 0.7323, 0.4901, 0.7538], ["O", 0.702, 0.6117, 0.8534], ["Ta", 0.8886, 0.1647, 0.9255], ["Ta", 0.4845, 0.8225, 0.6807], ["Ta", 0.8509, 0.341, 0.6775], ["O", 0.5779, 0.9598, 0.7946], ["O", 0.38, 0.3844, 0.8257], ["O", 0.8831, 0.9995, 0.9108], ["O", 0.323, 0.1407, 0.7611], ["O", 0.3441, 0.6568, 0.7965], ["O", 0.1857, 0.9816, 0.7163], ["O", 0.8364, 0.7206, 0.7993], ["O", 0.8487, 0.3823, 0.8675], ["O", 0.9845, 0.0758, 0.7243], ["O", 0.8955, 0.7406, 0.9079], ["Ta", 0.6909, 0.5555, 0.677], ["Ta", 0.0497, 0.7419, 0.8885], ["O", 0.0082, 0.4995, 0.9638], ["O", 0.3087, 0.6517, 0.9631], ["O", 0.231, 0.8694, 0.8026], ["Ta", 0.8163, 0.7985, 0.8373], ["O", 0.8199, 0.6812, 0.9631], ["Ta", 0.8628, 0.9635, 0.763], ["O", 0.04, 0.3366, 0.911], ["Ta", 0.5881, 0.0233, 0.753], ["O", 0.1614, 0.3264, 0.6509], ["O", 0.8659, 0.2212, 0.8214], ["Ta", 0.183, 0.174, 0.7445], ["O", 0.2065, 0.9123, 0.8998], ["Ta", 0.064, 0.1979, 0.6829], ["O", 0.4482, 0.658, 0.7087], ["O", 0.4751, 0.1588, 0.9125], ["O", 0.6323, 0.7422, 0.9092], ["Ta", 0.2953, 0.458, 0.7998], ["O", 0.1744, 0.3089, 0.7712], ["O", 0.5535, 0.3073, 0.8545], ["O", 0.0444, 0.5662, 0.7945], ["O", 0.4341, 0.3962, 0.9001], ["Ta", 0.6582, 0.2635, 0.8837], ["O", 0.0589, 0.9939, 0.7694], ["O", 0.3319, 0.848, 0.6954], ["Nb", 0.2408, 0.7174, 0.8229], ["O", 0.4965, 0.0063, 0.964], ["O", 0.5288, 0.51, 0.6516], ["Ta", 0.9457, 0.4241, 0.8303], ["Ta", 0.5577, 0.6124, 0.7329], ["O", 0.4592, 0.6106, 0.8569], ["O", 0.7918, 0.4719, 0.6988], ["Ta", 0.5143, 0.3439, 0.9367], ["O", 0.7978, 0.0928, 0.7592], ["O", 0.6402, 0.8413, 0.6529], ["O", 0.7324, 0.156, 0.907], ["O", 0.349, 0.6803, 0.6519], ["Ta", 0.304, 0.0014, 0.6828], ["O", 0.6861, 0.3471, 0.6512], ["O", 0.1739, 0.8648, 0.6521], ["O", 0.466, 0.1661, 0.7044], ["O", 0.7956, 0.4398, 0.8108], ["O", 0.9691, 0.975, 0.9618], ["O", 0.6806, 0.4162, 0.9092], ["O", 0.3556, 0.1767, 0.9608], ["O", 0.0056, 0.0383, 0.6544], ["Ta", 0.8822, 0.5916, 0.7808], ["Ta", 0.7025, 0.0342, 0.8281], ["O", 0.3781, 0.9133, 0.7517], ["O", 0.0651, 0.6396, 0.8498], ["O", 0.368, 0.7911, 0.8532], ["Nb", 0.4723, 0.7312, 0.8899], ["O", 0.1476, 0.4499, 0.8269], ["O", 0.5962, 0.9421, 0.7153], ["O", 0.5394, 0.44, 0.7124], ["Ta", 0.6226, 0.3121, 0.7259], ["Ta", 0.8116, 0.8205, 0.9362], ["O", 0.7043, 0.8877, 0.8534], ["O", 0.3301, 0.1503, 0.6524], ["O", 0.7229, 0.7033, 0.7021], ["O", 0.7299, 0.2265, 0.7111], ["O", 0.8388, 0.1677, 0.9653], ["O", 0.4881, 0.9886, 0.6527], ["O", 0.1604, 0.3556, 0.9621], ["O", 0.6765, 0.8348, 0.9636], ["O", 0.5991, 0.201, 0.7612], ["Ta", 0.21, 0.918, 0.7618], ["O", 0.9879, 0.8502, 0.8541], ["O", 0.8352, 0.6672, 0.6493], ["O", 0.2354, 0.2619, 0.7054], ["O", 0.446, 0.5176, 0.7669], ["O", 0.6994, 0.7902, 0.7536], ["Nb", 0.362, 0.9698, 0.9324], ["O", 0.4992, 0.4799, 0.9626], ["O", 0.6506, 0.3338, 0.9638], ["Ta", 0.5059, 0.4559, 0.8613], ["O", 0.4377, 0.8769, 0.9104], ["O", 0.0372, 0.7393, 0.755], ["O", 0.3175, 0.5813, 0.9078], ["O", 0.0883, 0.6199, 0.9113], ["O", 0.0018, 0.3243, 0.6971], ["O", 0.2019, 0.8603, 0.9616], ["Ta", 0.1557, 0.5109, 0.937], ["O", 0.8359, 0.1864, 0.6516], ["O", 0.8407, 0.9596, 0.8061], ["O", 0.6128, 0.0963, 0.8538]]}, "structure_after_r2scan": {"lattice_angstrom": [[9.228, 5.328, 0.0], [-9.228, 5.328, 0.0], [0.0, 0.0, 44.546]], "sites_fractional": [["Si", 0.9998, 0.5002, 0.6147], ["Si", 0.1668, 0.8365, 0.6158], ["Si", 0.0002, 0.0048, 0.6169], ["Si", 0.1679, 0.3328, 0.6144], ["Si", 0.3339, 0.6665, 0.6155], ["Si", 0.3331, 0.1627, 0.6161], ["Si", 0.5032, 0.5001, 0.615], ["Si", 0.6619, 0.8342, 0.6162], ["Si", 0.4967, 0.9967, 0.616], ["Si", 0.6678, 0.334, 0.6148], ["Si", 0.8359, 0.6692, 0.6129], ["Si", 0.8317, 0.1672, 0.6143], ["C", 0.1663, 0.6675, 0.6022], ["C", 0.3338, 0.9993, 0.6008], ["C", 0.1677, 0.1662, 0.6015], ["C", 0.3349, 0.4999, 0.6018], ["C", 0.4983, 0.8331, 0.6007], ["C", 0.4994, 0.3316, 0.6017], ["C", 0.6672, 0.6696, 0.6012], ["C", 0.8319, 0.9999, 0.6023], ["C", 0.6644, 0.1654, 0.6016], ["C", 0.8341, 0.5006, 0.6002], ["C", 0.0012, 0.8382, 0.6017], ["C", 0.0006, 0.3334, 0.6009], ["Si", 0.1667, 0.6671, 0.5591], ["Si", 0.3336, 0.9997, 0.5588], ["Si", 0.1668, 0.166, 0.559], ["Si", 0.3338, 0.5, 0.5589], ["Si", 0.4996, 0.8334, 0.5587], ["Si", 0.4996, 0.3325, 0.559], ["Si", 0.6664, 0.6675, 0.5587], ["Si", 0.833, 0.9995, 0.5592], ["Si", 0.6656, 0.166, 0.5589], ["Si", 0.8334, 0.4997, 0.5583], ["Si", 0.0006, 0.835, 0.5589], ["Si", 0.0, 0.3333, 0.5586], ["C", 0.1667, 0.5, 0.5447], ["C", 0.3333, 0.8333, 0.5447], ["C", 0.1667, 1.0, 0.5447], ["C", 0.3333, 0.3333, 0.5447], ["C", 0.5, 0.6667, 0.5447], ["C", 0.5, 0.1667, 0.5447], ["C", 0.6667, 0.5, 0.5447], ["C", 0.8333, 0.8333, 0.5447], ["C", 0.6667, 1.0, 0.5447], ["C", 0.8333, 0.3333, 0.5447], ["C", 0.0, 0.6667, 0.5447], ["C", 0.0, 0.1667, 0.5447], ["Si", 0.1667, 0.5, 0.5021], ["Si", 0.3333, 0.8333, 0.5021], ["Si", 0.1667, 1.0, 0.5021], ["Si", 0.3333, 0.3333, 0.5021], ["Si", 0.5, 0.6667, 0.5021], ["Si", 0.5, 0.1667, 0.5021], ["Si", 0.6667, 0.5, 0.5021], ["Si", 0.8333, 0.8333, 0.5021], ["Si", 0.6667, 1.0, 0.5021], ["Si", 0.8333, 0.3333, 0.5021], ["Si", 0.0, 0.6667, 0.5021], ["Si", 0.0, 0.1667, 0.5021], ["C", 0.1667, 0.6667, 0.488], ["C", 0.3333, 0.0, 0.488], ["C", 0.1667, 0.1667, 0.488], ["C", 0.3333, 0.5, 0.488], ["C", 0.5, 0.8333, 0.488], ["C", 0.5, 0.3333, 0.488], ["C", 0.6667, 0.6667, 0.488], ["C", 0.8333, 0.0, 0.488], ["C", 0.6667, 0.1667, 0.488], ["C", 0.8333, 0.5, 0.488], ["C", 0.0, 0.8333, 0.488], ["C", 0.0, 0.3333, 0.488], ["Si", 0.1667, 0.6667, 0.4456], ["Si", 0.3333, 0.0, 0.4456], ["Si", 0.1667, 0.1667, 0.4456], ["Si", 0.3333, 0.5, 0.4456], ["Si", 0.5, 0.8333, 0.4456], ["Si", 0.5, 0.3333, 0.4456], ["Si", 0.6667, 0.6667, 0.4456], ["Si", 0.8333, 0.0, 0.4456], ["Si", 0.6667, 0.1667, 0.4456], ["Si", 0.8333, 0.5, 0.4456], ["Si", 0.0, 0.8333, 0.4456], ["Si", 0.0, 0.3333, 0.4456], ["C", 1.0, 0.5, 0.4316], ["C", 0.1667, 0.8333, 0.4316], ["C", 0.0, 0.0, 0.4316], ["C", 0.1667, 0.3333, 0.4316], ["C", 0.3333, 0.6667, 0.4316], ["C", 0.3333, 0.1667, 0.4316], ["C", 0.5, 0.5, 0.4316], ["C", 0.6667, 0.8333, 0.4316], ["C", 0.5, 1.0, 0.4316], ["C", 0.6667, 0.3333, 0.4316], ["C", 0.8333, 0.6667, 0.4316], ["C", 0.8333, 0.1667, 0.4316], ["Si", 1.0, 0.5, 0.3891], ["Si", 0.1667, 0.8333, 0.3891], ["Si", 0.0, 0.0, 0.3891], ["Si", 0.1667, 0.3333, 0.3891], ["Si", 0.3333, 0.6667, 0.3891], ["Si", 0.3333, 0.1667, 0.3891], ["Si", 0.5, 0.5, 0.3891], ["Si", 0.6667, 0.8333, 0.3891], ["Si", 0.5, 1.0, 0.3891], ["Si", 0.6667, 0.3333, 0.3891], ["Si", 0.8333, 0.6667, 0.3891], ["Si", 0.8333, 0.1667, 0.3891], ["C", 0.1667, 0.6667, 0.3749], ["C", 0.3333, 0.0, 0.3749], ["C", 0.1667, 0.1667, 0.3749], ["C", 0.3333, 0.5, 0.3749], ["C", 0.5, 0.8333, 0.3749], ["C", 0.5, 0.3333, 0.3749], ["C", 0.6667, 0.6667, 0.3749], ["C", 0.8333, 0.0, 0.3749], ["C", 0.6667, 0.1667, 0.3749], ["C", 0.8333, 0.5, 0.3749], ["C", 0.0, 0.8333, 0.3749], ["C", 0.0, 0.3333, 0.3749], ["H", 0.1667, 0.6667, 0.3509], ["H", 0.3333, 0.0, 0.3509], ["H", 0.1667, 0.1667, 0.3509], ["H", 0.3333, 0.5, 0.3509], ["H", 0.5, 0.8333, 0.3509], ["H", 0.5, 0.3333, 0.3509], ["H", 0.6667, 0.6667, 0.3509], ["H", 0.8333, 0.0, 0.3509], ["H", 0.6667, 0.1667, 0.3509], ["H", 0.8333, 0.5, 0.3509], ["H", 0.0, 0.8333, 0.3509], ["H", 0.0, 0.3333, 0.3509], ["Si", 0.9995, 0.4996, 0.0007], ["Si", 0.1718, 0.8363, 0.9988], ["Si", 0.9951, 0.9942, 0.9987], ["Si", 0.1655, 0.3351, 0.9991], ["Si", 0.3298, 0.6639, 0.9999], ["Si", 0.3356, 0.1667, 0.9988], ["Si", 0.4993, 0.4964, 0.9997], ["Si", 0.6662, 0.8318, 0.0003], ["Si", 0.5005, 0.0004, 0.0008], ["Si", 0.6649, 0.3323, 0.0003], ["Si", 0.8315, 0.6666, 1.0], ["Si", 0.8345, 0.1657, 0.002], ["C", 0.166, 0.6678, 0.0141], ["C", 0.3345, 0.0017, 0.0142], ["C", 0.1652, 0.165, 0.0113], ["C", 0.334, 0.4991, 0.0136], ["C", 0.4986, 0.8316, 0.0133], ["C", 0.4986, 0.3315, 0.0146], ["C", 0.6643, 0.6643, 0.0142], ["C", 0.8327, 0.9981, 0.0146], ["C", 0.6673, 0.1668, 0.0141], ["C", 0.8323, 0.4997, 0.0134], ["C", 0.002, 0.8322, 0.0131], ["C", 0.0002, 0.3334, 0.0148], ["Si", 0.1664, 0.6672, 0.0563], ["Si", 0.3332, 0.0004, 0.0564], ["Si", 0.1663, 0.1662, 0.0554], ["Si", 0.3336, 0.4998, 0.0562], ["Si", 0.4995, 0.8326, 0.0562], ["Si", 0.4994, 0.3328, 0.0566], ["Si", 0.6658, 0.6659, 0.0564], ["Si", 0.8334, 0.9993, 0.0566], ["Si", 0.6665, 0.1667, 0.0566], ["Si", 0.8331, 0.5001, 0.0562], ["Si", 0.0007, 0.8331, 0.0559], ["Si", 0.0004, 0.3335, 0.0567], ["C", 0.1667, 0.5, 0.0705], ["C", 0.3333, 0.8333, 0.0705], ["C", 0.1667, 1.0, 0.0705], ["C", 0.3333, 0.3333, 0.0705], ["C", 0.5, 0.6667, 0.0705], ["C", 0.5, 0.1667, 0.0705], ["C", 0.6667, 0.5, 0.0705], ["C", 0.8333, 0.8333, 0.0705], ["C", 0.6667, 1.0, 0.0705], ["C", 0.8333, 0.3333, 0.0705], ["C", 0.0, 0.6667, 0.0705], ["C", 0.0, 0.1667, 0.0705], ["Si", 0.1667, 0.5, 0.113], ["Si", 0.3333, 0.8333, 0.113], ["Si", 0.1667, 1.0, 0.113], ["Si", 0.3333, 0.3333, 0.113], ["Si", 0.5, 0.6667, 0.113], ["Si", 0.5, 0.1667, 0.113], ["Si", 0.6667, 0.5, 0.113], ["Si", 0.8333, 0.8333, 0.113], ["Si", 0.6667, 1.0, 0.113], ["Si", 0.8333, 0.3333, 0.113], ["Si", 0.0, 0.6667, 0.113], ["Si", 0.0, 0.1667, 0.113], ["C", 0.1667, 0.6667, 0.1272], ["C", 0.3333, 0.0, 0.1272], ["C", 0.1667, 0.1667, 0.1272], ["C", 0.3333, 0.5, 0.1272], ["C", 0.5, 0.8333, 0.1272], ["C", 0.5, 0.3333, 0.1272], ["C", 0.6667, 0.6667, 0.1272], ["C", 0.8333, 0.0, 0.1272], ["C", 0.6667, 0.1667, 0.1272], ["C", 0.8333, 0.5, 0.1272], ["C", 0.0, 0.8333, 0.1272], ["C", 0.0, 0.3333, 0.1272], ["Si", 0.1667, 0.6667, 0.1696], ["Si", 0.3333, 0.0, 0.1696], ["Si", 0.1667, 0.1667, 0.1696], ["Si", 0.3333, 0.5, 0.1696], ["Si", 0.5, 0.8333, 0.1696], ["Si", 0.5, 0.3333, 0.1696], ["Si", 0.6667, 0.6667, 0.1696], ["Si", 0.8333, 0.0, 0.1696], ["Si", 0.6667, 0.1667, 0.1696], ["Si", 0.8333, 0.5, 0.1696], ["Si", 0.0, 0.8333, 0.1696], ["Si", 0.0, 0.3333, 0.1696], ["C", 1.0, 0.5, 0.1836], ["C", 0.1667, 0.8333, 0.1836], ["C", 0.0, 0.0, 0.1836], ["C", 0.1667, 0.3333, 0.1836], ["C", 0.3333, 0.6667, 0.1836], ["C", 0.3333, 0.1667, 0.1836], ["C", 0.5, 0.5, 0.1836], ["C", 0.6667, 0.8333, 0.1836], ["C", 0.5, 1.0, 0.1836], ["C", 0.6667, 0.3333, 0.1836], ["C", 0.8333, 0.6667, 0.1836], ["C", 0.8333, 0.1667, 0.1836], ["Si", 1.0, 0.5, 0.2261], ["Si", 0.1667, 0.8333, 0.2261], ["Si", 0.0, 0.0, 0.2261], ["Si", 0.1667, 0.3333, 0.2261], ["Si", 0.3333, 0.6667, 0.2261], ["Si", 0.3333, 0.1667, 0.2261], ["Si", 0.5, 0.5, 0.2261], ["Si", 0.6667, 0.8333, 0.2261], ["Si", 0.5, 1.0, 0.2261], ["Si", 0.6667, 0.3333, 0.2261], ["Si", 0.8333, 0.6667, 0.2261], ["Si", 0.8333, 0.1667, 0.2261], ["C", 0.1667, 0.6667, 0.2402], ["C", 0.3333, 0.0, 0.2402], ["C", 0.1667, 0.1667, 0.2402], ["C", 0.3333, 0.5, 0.2402], ["C", 0.5, 0.8333, 0.2402], ["C", 0.5, 0.3333, 0.2402], ["C", 0.6667, 0.6667, 0.2402], ["C", 0.8333, 0.0, 0.2402], ["C", 0.6667, 0.1667, 0.2402], ["C", 0.8333, 0.5, 0.2402], ["C", 0.0, 0.8333, 0.2402], ["C", 0.0, 0.3333, 0.2402], ["H", 0.1667, 0.6667, 0.2643], ["H", 0.3333, 0.0, 0.2643], ["H", 0.1667, 0.1667, 0.2643], ["H", 0.3333, 0.5, 0.2643], ["H", 0.5, 0.8333, 0.2643], ["H", 0.5, 0.3333, 0.2643], ["H", 0.6667, 0.6667, 0.2643], ["H", 0.8333, 0.0, 0.2643], ["H", 0.6667, 0.1667, 0.2643], ["H", 0.8333, 0.5, 0.2643], ["H", 0.0, 0.8333, 0.2643], ["H", 0.0, 0.3333, 0.2643], ["O", 0.9865, 0.4843, 0.6516], ["O", 0.7229, 0.4772, 0.7535], ["O", 0.6975, 0.5956, 0.8517], ["Ta", 0.8862, 0.1572, 0.9255], ["Ta", 0.4826, 0.8094, 0.6804], ["Ta", 0.8562, 0.3329, 0.6779], ["O", 0.5771, 0.9481, 0.794], ["O", 0.3742, 0.3706, 0.8253], ["O", 0.8849, 0.9938, 0.9109], ["O", 0.3157, 0.1163, 0.7629], ["O", 0.3453, 0.6398, 0.7964], ["O", 0.1875, 0.9714, 0.7161], ["O", 0.8458, 0.706, 0.7989], ["O", 0.8415, 0.3667, 0.8668], ["O", 0.9831, 0.0594, 0.7235], ["O", 0.8974, 0.7324, 0.9086], ["Ta", 0.6914, 0.539, 0.6756], ["Ta", 0.0485, 0.733, 0.888], ["O", 0.0088, 0.4974, 0.9641], ["O", 0.3069, 0.6486, 0.9635], ["O", 0.2242, 0.8464, 0.802], ["Ta", 0.8157, 0.7836, 0.8362], ["O", 0.8208, 0.6773, 0.9635], ["Ta", 0.8584, 0.943, 0.7617], ["O", 0.0375, 0.3297, 0.9117], ["Ta", 0.5896, 0.012, 0.7523], ["O", 0.1623, 0.3219, 0.6513], ["O", 0.869, 0.2051, 0.8223], ["Ta", 0.1803, 0.1506, 0.7435], ["O", 0.2034, 0.903, 0.9], ["Ta", 0.0661, 0.1891, 0.6825], ["O", 0.4496, 0.6447, 0.7079], ["O", 0.471, 0.1486, 0.9128], ["O", 0.6331, 0.7366, 0.9097], ["Ta", 0.2901, 0.4381, 0.7981], ["O", 0.167, 0.2821, 0.771], ["O", 0.5426, 0.2872, 0.8543], ["O", 0.0425, 0.5485, 0.7938], ["O", 0.431, 0.3848, 0.8998], ["Ta", 0.652, 0.2486, 0.8832], ["O", 0.0522, 0.9683, 0.7679], ["O", 0.3305, 0.8358, 0.6955], ["Nb", 0.2372, 0.6944, 0.8224], ["O", 0.4958, 0.0021, 0.964], ["O", 0.5289, 0.5044, 0.6516], ["Ta", 0.9425, 0.4095, 0.8297], ["Ta", 0.5559, 0.5928, 0.7317], ["O", 0.4577, 0.5968, 0.8581], ["O", 0.7946, 0.4595, 0.6995], ["Ta", 0.5126, 0.3364, 0.9369], ["O", 0.7978, 0.0766, 0.759], ["O", 0.6403, 0.8365, 0.6529], ["O", 0.7267, 0.1455, 0.9077], ["O", 0.3454, 0.6702, 0.6519], ["Ta", 0.3038, 0.9892, 0.6818], ["O", 0.6849, 0.347, 0.6519], ["O", 0.1701, 0.854, 0.6521], ["O", 0.4659, 0.149, 0.7048], ["O", 0.7935, 0.4208, 0.8092], ["O", 0.9697, 0.971, 0.9621], ["O", 0.6768, 0.4036, 0.9084], ["O", 0.3548, 0.1723, 0.9611], ["O", 0.004, 0.0301, 0.6542], ["Ta", 0.8822, 0.5753, 0.7789], ["Ta", 0.7025, 0.0198, 0.8275], ["O", 0.3789, 0.8971, 0.7518], ["O", 0.0606, 0.6218, 0.8496], ["O", 0.3617, 0.7724, 0.8532], ["Nb", 0.4712, 0.7205, 0.8903], ["O", 0.1479, 0.44, 0.8265], ["O", 0.5956, 0.9276, 0.7149], ["O", 0.5361, 0.421, 0.7109], ["Ta", 0.6224, 0.2983, 0.7254], ["Ta", 0.8134, 0.8162, 0.9367], ["O", 0.7038, 0.8722, 0.8526], ["O", 0.3288, 0.143, 0.6527], ["O", 0.7233, 0.6824, 0.7028], ["O", 0.731, 0.2124, 0.7113], ["O", 0.8402, 0.1644, 0.9654], ["O", 0.4842, 0.9816, 0.6532], ["O", 0.1613, 0.3527, 0.9626], ["O", 0.6776, 0.8309, 0.9637], ["O", 0.5987, 0.1885, 0.7611], ["Ta", 0.2087, 0.8968, 0.7615], ["O", 0.985, 0.8372, 0.8543], ["O", 0.8366, 0.6637, 0.6497], ["O", 0.2344, 0.2489, 0.7055], ["O", 0.4392, 0.4966, 0.7656], ["O", 0.6925, 0.7685, 0.754], ["Nb", 0.3594, 0.9602, 0.9328], ["O", 0.4987, 0.4741, 0.9625], ["O", 0.6511, 0.3307, 0.9637], ["Ta", 0.5015, 0.4409, 0.8608], ["O", 0.4325, 0.8637, 0.9111], ["O", 0.0372, 0.717, 0.7529], ["O", 0.321, 0.5717, 0.9092], ["O", 0.0906, 0.6135, 0.9111], ["O", 0.0029, 0.3139, 0.6981], ["O", 0.2012, 0.8564, 0.9619], ["Ta", 0.1553, 0.5052, 0.9377], ["O", 0.8312, 0.1788, 0.6516], ["O", 0.8379, 0.9403, 0.8049], ["O", 0.6126, 0.0799, 0.8536]]}, "definitions": "The barrier for holes is the channel's valence edge less the insulator's, and that for electrons is the insulator's conduction edge less the channel's. By our own rule, the glass's valence edge passes over one filled level for every 20 anions, which in oxides usually puts it 0.2 to 0.7 eV under the highest, and with nitrogen can put it further. Its conduction edge passes over up to as many empty levels that are spread over fewer than ten atoms.", "run_times": ["r²SCAN and HSE06 on the channel's crystal (8 atoms): 8 s on 16 vCPUs (Intel Xeon).", "melt, quench and vibrations of the glass with PET-MAD, 6 runs (98 atoms): 965 to 2,458 s each on 4 vCPUs (AMD EPYC, Intel Xeon).", "r²SCAN relaxation of the glass in the DFT code, 6 runs (98 atoms): 195 to 579 s each on 16 vCPUs (AMD EPYC, Intel Xeon).", "levels of the glass in the DFT code, once with HSE06 and twice with dielectric-dependent PBE0, 6 runs (98 atoms): 255 to 442 s each on 16 vCPUs (AMD EPYC, Intel Xeon).", "melt and quench of the insulator on the channel with PET-MAD, 10 runs (271 atoms): 1,067 to 1,837 s each on 16 vCPUs (AMD EPYC).", "r²SCAN relaxation of the stack in the DFT code, 10 runs (367 atoms): 214 to 803 s each on 16 vCPUs (AMD EPYC, Intel Xeon)."]}